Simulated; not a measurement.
{"property": "migration barrier of a dopant or an impurity", "host": "YOF", "host_structure": "rhombohedral", "guest": "In", "defect": "interstitial In", "charge": 1, "unpaired_electrons": 0, "choice_of_charge": "A rough first look in r²SCAN tried the charges +3 and +1. This one was taken as the lowest of those over part of the gap. It needn't be the stable one at a given Fermi level.", "definition": "The highest point of the lowest path that was found on which the guest can travel without end in at least one direction, counted from the defect's lowest form (a form is a relaxed local minimum), at a fixed charge and spin. As for diffusion in equilibrium, the path needn't pass through that form, though a guest that starts there has to get out of it first. The guest may take a host atom's site while that atom stays beside it (within 3.3 Å for the lowest form, unless the path has a lower one, and about 4.7 Å on the way, or 0.3 Å more in the larger cell). It leaves out the energy to form the defect, and any trapping at others.", "method": "Plane-wave PAW DFT in our DFT code, on the host's r²SCAN lattice, with the supercell fixed and all atoms free. Forms were relaxed from many starts and joined by climbing-image elastic bands, in r²SCAN at 420 eV, in 96 sites with one mean-value k-point. The search then went on from its low forms and hops in 288 sites with the Γ point. In all it took 68 relaxations and 38 bands in r²SCAN. r²SCAN's barrier is from single points on the deciding structures, at 520 eV with one mean-value k-point. HSE06's adds to each of those the change from r²SCAN to HSE06 in the 96-site cell, where both relaxed the forms and the bands. HSE06 had no search of its own. The barrier has no spin polarisation. Single points at 420 eV, with the searches' k-points, then tested the lowest form and the highest saddle against r²SCAN's triplet and, if that lay under 2.5 eV above, against a start with opposite spins. Warnings about magnetism can come from those. A charged cell has a uniform background, and no correction, which would nearly cancel in a barrier. There is no zero-point, thermal, spin–orbit or added dispersion term.", "known_errors": "Against measured barriers of interstitials, r²SCAN missed 13 in covalent semiconductors, mostly silicon, by 0.11 eV on average (at worst 0.75 too low); 5 of H, Li and He in TiO₂, SnO₂ and In₂O₃ by 0.42 eV on average (at worst 1.15 too low); and 10 loosely measured ones, most in nitrides, by 0.43 eV on average (at worst 1.15 too low). HSE06 did about as well. None was of a halogen or in HfO₂, ZrO₂ or Al₂O₃, and a measured barrier can include trapping or be along a harder direction. The search can miss a lower form or path. A second one, with other random starts and twice the effort, moved 3 of 97 barriers by over 0.1 eV. VASP, on the same structures, came within 0.02 eV of 18 r²SCAN barriers of closed-shell defects in hosts with a gap, on average, and 0.11 at worst.", "migration_barrier_eV": {"r2SCAN": 1.46, "HSE06": 1.53}, "r2SCAN_barrier_is_for_travel": "within the (0 0 1) plane", "directions": {"about": "These are r²SCAN's as relaxed, and those by extent count from form A. Directions and planes are in the conventional cell, and stand for their equivalents, which together may span more dimensions than one path does. All but the lowest had a lighter search, and so are upper bounds.", "r2SCAN_barriers_by_extent_of_travel_eV": {"within the (0 0 1) plane": 1.46, "in all three dimensions": 2.78}}, "path": {"about": "Structures and energies here are r²SCAN's as relaxed, before the final single points, and energies count from form A. A letter stands for all of a form's copies by symmetry, and a hop may be taken either way. Up to five of the lowest forms are listed, with those on the path. Other atoms than those named may lie well off their sites.", "forms": {"A": {"r2SCAN_energy_eV": 0.0, "is": "In between the sites. Nearest to the guest are 2 O at 2.42 to 2.43 Å, 6 F at 2.44 Å and 6 Y at 3.00 Å."}, "B": {"r2SCAN_energy_eV": 0.7, "is": "In 0.4 Å from a site of Y, with a displaced Y atom 2.8 Å from it. Nearest to the guest are 3 O at 2.21 to 2.24 Å and 1 F at 2.48 Å."}, "C": {"r2SCAN_energy_eV": 0.9, "is": "In between the sites. Nearest to the guest are 3 O at 2.23 to 2.30 Å, 2 F at 2.54 to 2.63 Å, 3 O at 2.61 to 2.70 Å and 1 Y at 2.76 Å."}, "D": {"r2SCAN_energy_eV": 1.51, "is": "In 0.6 Å from a site of F, with a displaced F atom 2.1 Å from it. Nearest to the guest are 1 F at 2.08 Å, 1 O at 2.27 Å and 2 F at 2.34 Å."}}, "hops": [{"hop": 1, "between": ["A", "A"], "largest_moves": "In by 3.8 Å", "r2SCAN_energies_along_it_eV": [0.0, 0.39, 0.55, 0.81, 1.35, 1.43, 1.46, 1.06, 0.56, 0.39, 0.0], "is_the_highest": true}], "a_sequence_of_hops_that_repeats": [1], "at_the_highest_saddle": "Nearest to the guest are 1 O at 2.20 Å, 2 F at 2.43 Å, 1 F at 2.70 Å and 2 Y at 2.74 Å."}, "r2SCAN_as_relaxed_by_sites_in_the_supercell_eV": {"96": 1.37, "288": 1.46, "96, for the larger cell's form and saddle": 1.37}, "structures": {"about": "The cells are the host's r²SCAN ones. The atoms are those within 4.5 Å of the guest, in Å from it, as r²SCAN relaxed them. The saddle needn't lie beside the lowest form.", "space_group": "R-3m (166)", "conventional_cell_ang": [[3.796, 0.0, 0.0], [-1.898, 3.288, 0.0], [0.0, 0.0, 18.905]], "supercell_ang": [[15.185, 0.0, 0.0], [7.593, 13.151, 0.0], [0.0, 0.0, 18.905]], "lowest_form": ["In 0.00 0.00 0.00", "O 0.00 0.00 2.42", "O 0.00 0.00 -2.43", "F 2.01 -1.16 0.73", "F -2.01 -1.16 0.73", "F 0.00 -2.32 -0.73", "F 0.00 2.33 0.73", "F 2.02 1.16 -0.74", "F -2.02 1.16 -0.73", "Y 0.00 2.33 -1.89", "Y 2.02 1.16 1.89", "Y -2.02 1.17 1.89", "Y -2.01 -1.16 -1.89", "Y 0.00 -2.33 1.89", "Y 2.01 -1.16 -1.89", "F -3.81 -2.20 -0.74", "F 3.81 -2.20 -0.74", "F 0.00 -4.40 0.74", "F 0.00 4.40 -0.74", "F 3.81 2.20 0.74", "F -3.81 2.20 0.74", "O -3.83 0.01 2.35", "O 3.83 0.01 2.35", "O 1.91 -3.32 2.35", "O -1.91 3.32 -2.35", "O -1.92 -3.31 -2.35", "O 1.92 3.31 2.35", "O 1.92 -3.31 -2.35", "O -1.91 -3.32 2.35", "O -1.92 3.31 2.35", "O 1.91 3.32 -2.35", "O 3.83 0.00 -2.35", "O -3.83 0.00 -2.35"], "highest_saddle": ["In 0.00 0.00 0.00", "O 0.00 1.74 -1.35", "F -1.92 0.70 1.31", "F 1.92 0.70 1.32", "F 0.00 -0.36 -2.67", "Y -2.29 0.84 -1.24", "Y 2.29 0.84 -1.24", "Y 0.00 -0.48 2.79", "O -1.96 -1.43 -1.51", "O 1.96 -1.43 -1.51", "F 0.00 -2.56 1.45", "Y 0.00 -2.71 -1.15", "O 0.00 1.73 3.03", "F 2.03 2.87 -0.06", "F -2.03 2.87 -0.06", "F 3.89 -0.29 -0.03", "F -3.89 -0.29 -0.03", "O 1.92 -1.48 3.08", "O -1.92 -1.48 3.08", "O -2.08 0.84 -3.38", "O 2.08 0.84 -3.38", "F 0.00 3.88 1.34", "F 1.85 -3.68 -0.01", "F -1.85 -3.68 -0.01", "Y 0.00 4.01 -1.02", "Y 0.00 1.71 -3.85", "Y 1.90 2.89 2.44", "Y -1.90 2.89 2.44", "O 0.00 -2.72 -3.35", "Y -1.84 -1.44 -3.84", "Y 1.84 -1.44 -3.84"]}, "warnings_in_any_run_including_those_set_aside": {"cutoff_below_recommended": "The cutoff of 420 eV is below the recommended 500 eV.", "neb_end_point": "The first end point is at least 0.018 eV higher than another geometry on the same side of the energy maximum, so the barrier from this end point is underestimated."}, "run_times": ["a first look at one charge, with several r²SCAN relaxations side by side, in our DFT code (97 atoms): 152 s on 16 vCPUs (AMD EPYC).", "a stretch of the search, which is many r²SCAN relaxations and elastic bands, in our DFT code, 2 runs (97 to 289 atoms): 3,620 to 4,979 s each on 16 vCPUs (AMD EPYC).", "r²SCAN single point, in our DFT code, 2 runs (97 atoms): 19 to 48 s each on 16 vCPUs (AMD EPYC).", "r²SCAN single point, at the higher cutoff and on the finer mesh, in our DFT code, 2 runs (289 atoms): 110 to 131 s each on 16 vCPUs (AMD EPYC).", "relaxations in r²SCAN and then in HSE06, in our DFT code (97 atoms): 90 s on 16 vCPUs (AMD EPYC).", "elastic bands in r²SCAN and then in HSE06, with their ends' relaxations, in our DFT code (97 atoms): 796 s on 16 vCPUs (AMD EPYC).", "HSE06 single point, in our DFT code (97 atoms): 81 s on 16 vCPUs (AMD EPYC).", "r²SCAN single points that test a closed shell against spin-polarised states, in our DFT code, 3 runs (97 to 289 atoms): 139 to 443 s each on 16 vCPUs (AMD EPYC)."]}